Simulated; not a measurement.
{"molecule": "SrMe", "what": "The cross section and rate for the ionisation of methylstrontium by electrons, with its polarisability, in the gas", "formula": "CH3Sr", "ligands": {"Me": "methyl"}, "about": "Each species is calculated as one molecule in vacuum, in its lowest form found. Molecules are chosen to fill series, and some have never been made.", "series": ["The ions of MMe, in the gas", "The ions of SrX, in the gas"], "method": {"structure": "The lowest form found of the neutral, a doublet, from starts that the learned potential OrbMol-v2 proposed. It was relaxed in ωB97X-D3(BJ), in PySCF.", "cross_section": "The binary-encounter-Bethe (BEB) model of Kim and Rudd (Phys. Rev. A 50, 3954), a formula with no fitted constant, on the binding and kinetic energies of Hartree–Fock orbitals from PySCF 2.15.1. Those are in def2-TZVP. The level with the largest share (93%) of the orbital that ωB97X-D3(BJ)'s ion lacks is moved to ωB97M-V's vertical ionisation energy, as is any that lies above that, and the others keep Hartree–Fock's energies, which are often too deep. The rates depend strongly on those levels, so they're rougher than the peak. It's the total over all the ions that a collision gives, but leaves out excitation followed by autoionisation. Orbitals of like energies are listed together. Atoms beyond Ne have that basis uncontracted, and SBKJC core potentials, after Huo and Kim (Chem. Phys. Lett. 319, 576). Ionisation from those cores is left out.", "on_G₀W₀'s_levels": "The same sum, on ωB97X-D3(BJ)'s orbitals in that basis, with their binding energies from PySCF's G₀W₀ (density-fitted, by analytic continuation), and with no level moved. Each estimates a band of the photoelectron spectrum, without spin–orbit coupling, though beyond about 20 eV a real band often breaks up into satellites. Levels that DFT puts deeper than 40 eV only keep DFT's energies, and are marked so. A level's make-up is Löwdin's, in the free atoms' orbitals. Each spin has levels of its own, which only roughly stand for the ion's multiplets.", "dipole_and_polarisability": "ωB97M-V without its VV10 term, in PySCF, with all electrons in x2c-TZVPPall and diffuse functions. The polarisability is the electronic part alone, from the dipole in small static fields."}, "checks_against_measurements": ["On 13 measured peak cross sections of main-group molecules (etchants, CO2 and halides of Si, Ga, Ge and Sn), BEB on Hartree–Fock's levels is off by a mean of 1.54 Å² (20.6%), and it misses the limits that were set beforehand (20% in values, 50% in their differences, and 85% of those with the right sign). Its mean signed error is -9.8%, and its largest is 3.71 Å². Its differences between related molecules are 38% off, and 10 of the 11 that are clearly not zero have the right sign. On those 13, BEB on G₀W₀'s levels is off by 22.7%, and misses the limits too. On 7 more (alcohols, oxides of nitrogen and C2H2), which are too few to judge, the two are off by 12.5% and 20.6%, or 16.1% and 19.5% with a rough value for SiMe4.", "The rates, and the cross sections away from the peak, aren't checked.", "On 240 measured photoelectron bands up to 20 eV, of 50 small closed-shell molecules with no metal (matched in order), G₀W₀ is off by a mean of 0.24 eV (1.6%) and at most 1.0 eV, which passes the limit of 3% that was set beforehand. On 58 measured first bands of closed shells, many with heavy atoms, G₀W₀ is off by a mean of 0.15 eV (1.3%) and at most 0.5 eV, which passes the limit of 3% that was set beforehand. Radicals' aren't checked.", "On 16 measured polarisabilities (of hydrides, halides, three metallocenes and OsO4), ωB97M-V is off by a mean of 0.31 Å³ (3.6%), which passes the limit of 6% that was set beforehand, as do its trends. It had no case like this one, so this counts as unchecked."], "vertical_ionisation_energy_eV": {"ωB97M-V": 5.07, "PBE0-D3(BJ)": 5.19, "r²SCAN-D4": 5.12, "B2GP-PLYP-D3(BJ)": 5.17, "CCSD(T)": 5.18}, "Hartree–Fock_orbitals_[binding_eV,kinetic_eV,electrons]": [[5.2, 4.1, 1, "moved to the ionisation energy"], [8.0, 24.0, 1], [8.5, 24.3, 1], [12.7, 24.0, 4], [22.8, 31.6, 2], [302.7, 436.0, 2]], "BEB_cross_section_Å²": {"8 eV": 2.44, "10 eV": 3.92, "12 eV": 5.03, "15 eV": 6.52, "20 eV": 8.18, "30 eV": 9.56, "50 eV": 9.71, "70 eV": 9.05, "100 eV": 7.98, "200 eV": 5.57, "500 eV": 2.98, "1000 eV": 1.74}, "its_peak": {"eV": 40, "Å²": 9.85}, "BEB_rate_coefficient_for_Maxwellian_electrons_m³_per_s": {"kT = 2 eV": {"value": 5.4e-15, "with_the_methods'_highest_and_lowest_ionisation_energies": [4.9e-15, 5.4e-15]}, "kT = 3 eV": {"value": 1.7e-14, "with_the_methods'_highest_and_lowest_ionisation_energies": [1.6e-14, 1.7e-14]}, "kT = 5 eV": {"value": 5e-14, "with_the_methods'_highest_and_lowest_ionisation_energies": [4.7e-14, 5e-14]}, "kT = 10 eV": {"value": 1.3e-13, "with_the_methods'_highest_and_lowest_ionisation_energies": [1.3e-13, 1.3e-13]}}, "on_G₀W₀'s_levels": {"G₀W₀_levels_[binding_eV,kinetic_eV,electrons,make-up]": [[5.4, 4.9, 1, "79% Sr 5s"], [7.6, 24.6, 1, "81% C 2p"], [7.9, 24.2, 1, "77% C 2p"], [12.0, 24.5, 4, "57% C 2p, 40% H 1s"], [19.9, 32.4, 2, "51% C 2s, 44% H 1s"], [276.9, 435.6, 2, "100% C 1s", "DFT's"]], "BEB_cross_section_Å²": {"8 eV": 1.88, "10 eV": 3.42, "12 eV": 4.55, "15 eV": 6.26, "20 eV": 8.07, "30 eV": 9.71, "50 eV": 10.0, "70 eV": 9.37, "100 eV": 8.28, "200 eV": 5.8, "500 eV": 3.11, "1000 eV": 1.82}, "its_peak": {"eV": 42, "Å²": 10.1}, "BEB_rate_coefficient_for_Maxwellian_electrons_m³_per_s": {"kT = 2 eV": 4.3e-15, "kT = 3 eV": 1.5e-14, "kT = 5 eV": 4.6e-14, "kT = 10 eV": 1.3e-13}, "agreement": "Its first level, at 5.39 eV, is 6% above ωB97M-V's vertical ionisation energy. Its peak is 2% above that on Hartree–Fock's levels, and its rate at kT = 3 eV is 14% below theirs."}, "in_ωB97M-V": {"dipole_moment_D": 2.88, "mean_polarisability_Å³": 27.4}, "atoms_in_ωB97X-D3(BJ)_Å": "Sr 0.000 0.000 0.000; C 0.428 0.927 -2.287; H -0.382 1.579 -2.653; H 1.344 1.537 -2.346; H 0.546 0.149 -3.059", "run_times": ["ωB97X-D3(BJ) relaxations of a neutral species, with its vibrations, and its single points in four functionals and with spin–orbit coupling, and its ions at that structure, its Hartree–Fock orbitals and its dipole in small fields, in PySCF (5 atoms): 108 s on 4 vCPUs (AMD EPYC).", "ωB97X-D3(BJ) single points of a neutral and its cation, with the neutral's Hartree–Fock orbitals and G0W0 levels, in PySCF (5 atoms): 13 s on 4 vCPUs (AMD EPYC)."]}